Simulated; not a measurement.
{"formula": "PdTiO4", "space_group": "I4_1md", "property": "point defect", "of": {"defect": "N on O's site", "site": ["O", "8b", 0, 0.306, 0.99]}, "method": {"name": "HSE06 supercell at one k-point, with the atoms held where r²SCAN left them after a search in PBEsol, and corrected for its size", "program": "VASP 6.6.1, with our DFT code for the band gap and the permittivities, our DFT code for the search for higher spins, and pydefect 0.10.1 for the correction"}, "notes": ["Only the nearest neighbours are listed, so longer bonds may be left out."], "caution": "Some of these results are doubtful; see the notes after them.", "values": {"host_band_gap_eV": 2.16, "stable_charges": null, "transition_levels": [{"charges": "0/-1", "above_valence_band_eV": 2.15, "below_conduction_band_eV": 0.01}]}, "structure": {"cell": {"a": 6.477, "c": 6.044}, "sites": [["Pd", "4a", 0, 0, 0], ["Ti", "4a", 0, 0, 0.4919], ["O", "8b", 0, 0.305, 0.5038], ["O", "8b", 0, 0.306, 0.99]], "relaxed_in": "r²SCAN", "starting_structure": "a calculated one from the Alexandria database"}, "ground_state": {"method": "r²SCAN", "program": "our DFT code", "energy_above_hull_meV_per_atom": 27, "magnetic_order": "none"}, "notes_on_the_results": {"notes": ["Charges from +1 to −1 were calculated, in a supercell of 96 atoms whose images lie 11.0 Å apart. There, at one mean-value k-point, away from Γ, VASP relaxed ten defect structures with PBEsol, and then, with r²SCAN, the best at each charge that the defect held. A relaxation stops, often at its first step in the second functional, once it is predicted to gain under 4 meV more in the first or 8 meV in the second, and that gain is counted. One that runs out of steps may have up to 50 meV left. The size correction (after Kumagai and Oba) uses a static permittivity of 30 to 51 by axis. Of two sites it is on the one that is lowest at a charge of −1, by 0.61 eV in PBEsol. Its other charges were started only there, and on another site its levels may differ.", "VASP then ran HSE06 on three of the defect's structures and on the perfect cell, with the atoms held. Those are the states that were stable in r²SCAN or might become so, and the hybrid hasn't tested any other charge. The valence-band top is the perfect cell's highest level, moved by r²SCAN's step from its k-point to the true top, and the gap of 2.2 eV is HSE06's by our DFT code.", "The level (0/−1) lies 2.15 eV above the valence-band top and 0.01 eV below the conduction-band bottom. It isn't known whether the defect can turn positive.", "At a charge of −1, it has 1 Ti at 1.90 Å and 2 Pd at 1.93 to 2.00 Å, where O had 1 Ti at 1.96 Å and 2 Pd at 1.98 to 2.01 Å. At a charge of 0, with one unpaired electron and 82% of the atoms' spin on one N, it has 2 Pd at 1.92 to 1.97 Å and 1 Ti at 2.16 Å, where O had 1 Ti at 1.96 Å and 2 Pd at 1.98 to 2.01 Å.", "Where a closed shell's last filled and first empty orbitals lay close in energy and were at least partly localised, our DFT code relaxed it in r²SCAN both without spin and as a triplet. For the charge of +1, where they lay 0.21 eV apart, the triplet puts a hole into the valence band, and so isn't counted as a state of the defect; its total energy is 0.25 eV lower than the closed shell's. With the true, wider gap the defect might hold such a triplet, so the spin at +1 is unsure in r²SCAN. For the charge of −1, where they lay 0.29 eV apart, the triplet puts an electron into the conduction band, and so isn't counted as a state of the defect; its total energy is 0.26 eV lower than the closed shell's. With the true, wider gap the defect might hold such a triplet, so the spin at −1 is unsure in r²SCAN. Our DFT code then ran HSE06 on both spins, each held at its own structure in r²SCAN. In HSE06 the triplet at +1 puts a carrier into a band. At the closed shell's structure instead, the triplet puts a carrier into a band. In HSE06 the triplet at −1 puts a carrier into a band. At the closed shell's structure instead, the triplet puts a carrier into a band. No state with opposed spins and no net moment was sought.", "At a charge of +1, HSE06 leaves a force of 0.9 eV/Å, net of any in the perfect cell, on an atom of a localised state that misses being stable by 0.02 eV, so that state might gain up to some tenths of an eV by relaxing.", "Not every starting structure settled in the search for a distortion that traps a hole at a charge of −1, so a lower state at a charge of 0 may have been missed.", "The level (0/−1) lies so near the conduction-band bottom that the charge −1 may not be stable.", "With two or more holes, this defect may have a lower structure than the search found, since the atoms around it can then bond or move in more ways than were tried. So the values that this is likeliest to change aren't given, and the others are for the structures that were found.", "The remaining notes are on the crystal's structure and ground state.", "In our tests on compounds of Rh, Ir, Pd, Pt or Au with oxygen or a halogen, so narrow a gap in r²SCAN was typically 45 to 65% narrower than HSE06's, which may itself be too wide."], "on_the_method": {"known_error": "Only two deep acceptors' levels were checked, which were 0.06 and 0.13 eV deeper than measured."}}, "run_times": {"this_property": ["Our DFT code, r²SCAN single point (12 atoms, 72 k-points): 9 s on 4 vCPUs (Intel Xeon).", "Our DFT code, HSE06 single point with band energies (12 atoms, 5×5×5 k-mesh, bands at 5 k-points): 54 s on 16 vCPUs (Intel Xeon).", "Our DFT code, r²SCAN single point with band energies (12 atoms, 192 k-points, bands at 4 k-points): 11 s on 4 vCPUs (Intel Xeon).", "Our DFT code, r²SCAN DFPT Γ-point phonons, permittivity and Born charges with their ground state (12 atoms, 192 k-points, further k-points of its own for the field's response): 56 s on 16 vCPUs (Intel Xeon).", "pydefect, finite-size charge corrections, 17 runs: 2 to 5 s each on 4 vCPUs, summing to 50 s.", "Our DFT code, r²SCAN relaxation of a supercell's atoms, to compare its spins, 4 runs (96 atoms, 1 k-point): from 2.8 min (2 steps) to 5.3 min (spin-polarised, 6 steps) on 4 vCPUs (Intel Xeon), summing to 14 min.", "Our DFT code, HSE06 single point of a supercell, to compare its spins, 6 runs (96 atoms, 1 k-point): from 4.7 min to 10 min (spin-polarised) on 4 vCPUs (Intel Xeon), summing to 47 min.", "Its runs, timed or not, include those on the perfect crystal, and the semilocal search for the defect's structures."]}}